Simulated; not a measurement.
{"series": "Scattering at CuAl2(110), ending in Al that lies 1.35 Å above the next layer, of Al (cut 1), with roughness on the atoms' scale", "what_changes": "the roughness", "about": "These values are gathered from the members' own records, and the series may have further members that aren't given here. A pair of members is compared in the methods that have both. The methods disagree on it if two put it in opposite orders, each by more than any stated margin, and it's otherwise too close to tell if one is within that margin. Signs are counted likewise. A percentage is null where the mean size is within the margin. Agreement between methods doesn't show that they're right.", "quantities": [{"quantity": "drift_lost", "methods_and_checks": ["Plane-wave PAW DFT in the DFT code gave the probabilities with which the face reflects each Bloch state at the Fermi level of a half-infinite crystal into each other one. Boltzmann's equation then gave what that costs a current along the face, with the crystal's own band velocities and one mean free path for all states. Nothing is fitted. Structures were relaxed in r²SCAN (with rVV10 under a sheet), in cells about 1 nm wide, but for steps and ordered layers. A learned potential first relaxed any defects and roughness, and annealed or melted any cover that was laid at random, which may have ordered. All methods share those structures. Faces and their endings were chosen by their geometry, and not by their energies. drift_lost is 0 for a face that keeps every electron's velocity along it, and 1 for a diffuse one, and it passes 1 where electrons are turned back. One minus it is the specularity that gives a thick film the same resistivity under Fuchs' boundary condition on this crystal's own Fermi surface. That isn't the one that the free-electron formula would fit, nor the share that keeps its wavevector. The added resistivity times the thickness is for one such face on a film that is much thicker than the mean free path, and doesn't depend on that path. Both are means over the current's directions in the face, unless one is named. A point defect's cross-section is the rise in drift_lost over the flat bare face's, times the area for each defect. The atoms are frozen. Left out are roughness on scales beyond the cell, any conduction by surface states or by a covering layer itself, collisions while an electron lingers at the face, and a thin film's own quantised bands. This method missed its lab check. The main method differed from 14 measured rises in resistivity of thin single-crystal films, of 6 elemental metals, by a factor of 1.8 on average (all too low), with a guessed roughness or cover and the other face diffuse. In the one magnet it was over fourfold too low. It differed from 12 measured effects of covering or roughening a face by a factor of 2.0 on average, and on differences between one metal's covers did hardly better than predicting none. Nearly all of those measurements are from one laboratory. No compound has a firm check. Earlier calculations of scattering at faces missed too. For adsorbates in eight small cells, a cutoff of 570 eV, a thicker slab and a denser self-consistent mesh each moved drift_lost by at most 1.5%, four times the summed k-points by at most 3% (but one bare face's by 7%), and a deeper and finer relaxation by at most 6%. Cells 1.5 times as wide moved it by at most 3% for four rough faces and by +13% for an oxidised one, and raised four lone adsorbates' cross-sections by 0 to 23%. A smearing of 0.2 eV can itself change a face's reflections. Quantum wave packets, in tight-binding models fitted to DFT, were run on wide unrelaxed films 4 to 10 nm thick, with a lifetime of 15 fs. Their rise over the bulk's resistivity was the following multiple of this model's for the same finite film: 1.07 to 1.4 for rough Cu(111) and Cu(100), 1.4 to 1.6 for rough Rh(111), 1.6 to 2.4 for rough Mo(100), 0.8 to 0.9 for flat Cu(111), 1.2 to 1.3 for flat Rh(111), and 1.6 to 1.9 for flat Mo(100). On flat Cu(100) they gave a rise of 2 to 4%, where this model gives under 0.5%."], "members": [{"member": "flat and bare", "r²SCAN": 0.386, "PBEsol": 0.377, "LAK": 0.391}, {"member": "a quarter of a further layer, on random sites", "note": "A whole layer of the conductor is 4.24 Å thick.", "r²SCAN": 0.843, "PBEsol": 0.832, "LAK": 0.84}, {"member": "half of a further layer, on random sites", "note": "A whole layer of the conductor is 4.24 Å thick.", "r²SCAN": 0.907, "PBEsol": 0.901, "LAK": 0.903}, {"member": "three quarters of a further layer, on random sites", "note": "A whole layer of the conductor is 4.24 Å thick.", "r²SCAN": 0.873, "PBEsol": 0.868, "LAK": 0.872}, {"member": "about half of a further layer, on the sites nearest to one point", "note": "It has one in each 163 Å². A whole layer of the conductor is 4.24 Å thick.", "r²SCAN": 0.856, "PBEsol": 0.849, "LAK": 0.85}, {"member": "half of a further layer, as a strip between two straight steps", "note": "A whole layer of the conductor is 4.24 Å thick. Its steps are about 12.7 Å apart.", "r²SCAN": 0.803, "PBEsol": 0.804, "LAK": 0.814}], "agreement": {"margin": 0.02, "all methods": {"on_each_member's_sign": {"agree": 6, "disagree": 0}, "on_each_pair's_order": {"agree": 13, "disagree": 0, "too_close_to_tell": 2}}, "PBEsol against r²SCAN": {"on_each_member's_sign": {"agree": 6, "disagree": 0}, "on_each_pair's_order": {"agree": 13, "disagree": 0, "too_close_to_tell": 2}, "mean_difference": -0.00617, "mean_absolute_difference_as_percent_of_the_mean_size": 0.8, "mean_absolute_difference_in_changes_between_members_as_percent_of_their_mean_size": 2.6}, "LAK against r²SCAN": {"on_each_member's_sign": {"agree": 6, "disagree": 0}, "on_each_pair's_order": {"agree": 13, "disagree": 0, "too_close_to_tell": 2}, "mean_difference": 0.000333, "mean_absolute_difference_as_percent_of_the_mean_size": 0.6, "mean_absolute_difference_in_changes_between_members_as_percent_of_their_mean_size": 4.0}}}]}